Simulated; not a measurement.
{"formula": "Rh4Pd2In2C", "space_group": "P4/mmm", "property": "plasma frequency and Fermi velocity", "method": {"name": "r²SCAN", "program": "The DFT code and BoltzTraP2 26.3.1", "known_error": "In our tests on 28 metals, its plasma frequencies missed the measured ones by 13% in the median and were mostly too high, most of all in the magnets Fe and FeSn, at 1.7 and 2.6 times the measured."}, "notes": ["BoltzTraP2 interpolated the bands from 999 irreducible k-points. The sums over the Fermi surface are at 300 K, without spin–orbit coupling. The plasma frequency is Drude's, unscreened. All electrons are taken to have one mean free path λ, which isn't calculated. Correlations that make electrons heavier are left out."], "values": {"plasma_frequency_eV": 3.5, "rms_fermi_velocity_1e5_m_per_s": 2.94, "resistivity_times_mean_free_path_1e-16_ohm_m2": 12.7, "lowest_plasma_frequency_eV": 3.43, "highest_plasma_frequency_eV": 3.53, "resistivity_times_mean_free_path_along_best_axis_1e-16_ohm_m2": 12.4, "resistivity_times_mean_free_path_along_worst_axis_1e-16_ohm_m2": 13.1}, "structure": {"cell": {"a": 4.081, "c": 7.871}, "sites": [["Rh", "2e", 0, 0.5, 0.5], ["Rh", "2g", 0, 0, 0.2479], ["Pd", "2f", 0, 0.5, 0], ["In", "2h", 0.5, 0.5, 0.2421], ["C", "1b", 0, 0, 0.5]], "relaxed_in": "r²SCAN", "starting_structure": "a calculated one, made by putting other elements into a structure from the Materials Project or the Crystallography Open Database and relaxing it with the learned potential PET-OMat"}, "ground_state": {"method": "r²SCAN", "program": "dft", "energy_above_hull_meV_per_atom": 41, "magnetic_order": "none"}, "notes_on_the_results": {"notes": ["The plasma frequency is 3.53 eV in the ab plane and 3.43 along c, with a root mean square of 3.50. On their own k-mesh, these sums have 0.79 states per eV and atom at the Fermi level.", "The resistivity times λ is 12.4 × 10⁻¹⁶ Ω m² in the ab plane and 13.1 along c, with a harmonic mean of 12.7."]}, "run_times": {"this_property": ["r²SCAN single point with band energies (9 atoms, 384 k-points, bands at 65 k-points): 14 s on 4 vCPUs (AMD EPYC).", "r²SCAN single point with band energies, 6 runs (9 atoms, 384 k-points): from 9 s (bands at 369 k-points) to 22 s (bands at 320 k-points) on 16 vCPUs, summing to 82 s.", "BoltzTraP2, band interpolation and Boltzmann transport, 4 runs (9 atoms, 7 bands): from 3 s (65 irreducible k-points) to 9 s (999 irreducible k-points) on 4 vCPUs (AMD EPYC), summing to 19 s.", "Together these used 24 vCPU-minutes."]}}